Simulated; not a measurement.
{"formula": "Rb2CrTiS4", "space_group": "Fddd", "property": "effective masses", "method": {"name": "r²SCAN+rVV10 without spin–orbit coupling or phonons, as the bare bands' conductivity masses, averaged over each edge's carriers at 300 K", "program": "The DFT code and BoltzTraP2 26.3.1", "known_error": "We have no test on magnets or on bands as narrow as its holes', whose masses depend strongly on the functional, and whose real carriers often hop as small polarons."}, "notes": ["A carrier's mass is the harmonic mean over directions.", "The distance to the next band is the least at one k-point, among the states within 0.1 eV of the edge.", "A density-of-states mass is that of one band with both spins which would hold as many carriers.", "The moments are held in their order, which a real crystal may have lost at 300 K. Another order, even of nearly the same energy, can halve or double a heavy mass.", "Coordinates of k are in the reciprocal axes of the conventional cell.", "The remaining notes are on the crystal's structure and ground state.", "Without a U, the gap in r²SCAN+rVV10 of a compound with moments on an open d shell can be several times too narrow.", "r²SCAN+rVV10 can choose the wrong magnetic order, or give one to a crystal that really has none.", "r²SCAN puts the magnetic metals Cr, Fe and Co too low in energy beside many of their compounds, so this crystal's energy above the hull may be too high."], "caution": "Some of these results are doubtful; see the notes after them.", "structure": {"origin_choice": 2, "cell": {"a": 5.831, "b": 13.571, "c": 22.707}, "sites": [["Rb", "16g", 0.125, 0.125, 0.3016], ["Cr", "8a", 0.125, 0.125, 0.125], ["Ti", "8b", 0.125, 0.125, 0.625], ["S", "32h", 0.1194, 0.2747, 0.8243]], "relaxed_in": "r²SCAN+rVV10", "starting_structure": "a calculated one from the Alexandria database"}, "values": {"electron_mass_mₑ": 1.5, "electron_masses_by_direction_mₑ": {"along c": 1.1, "along a": 1.3, "along b": 3.0}, "electron_density_of_states_mass_mₑ": 1.9, "effective_density_of_conduction_states_at_300_K_per_cm3": 6.4e+19, "conduction_bottom_at": "Γ", "distance_to_the_next_conduction_band_of_its_spin_eV": 0.15, "distance_to_the_conduction_bottom_of_the_other_spin_eV": 0.4, "hole_mass_mₑ": 6.6, "hole_masses_by_direction_mₑ": {"along a": 2.7, "along b": 21, "along c": 24}, "hole_density_of_states_mass_mₑ": 5.9, "effective_density_of_valence_states_at_300_K_per_cm3": 3.6e+20, "valence_top_at": "near k = (0.5, 0.37, 0.04)", "distance_to_the_next_valence_band_of_its_spin_eV": 0.0, "distance_to_the_valence_top_of_the_other_spin_eV": 1.66}, "ground_state": {"method": "r²SCAN+rVV10", "program": "dft", "energy_above_hull_meV_per_atom": 79, "magnetic_order": "ferromagnetic", "kind_of_order_is_decided_in_this_method": false}, "notes_on_the_results": {"notes": ["HSE06 puts the conduction bottom near k = (0.33, 1, 1), so the electrons' masses may differ from these.", "The gap of these bands, 0.31 eV, is well under HSE06's, 1.59, but HSE06 can overstate the gaps of such compounds, so either may be the nearer.", "The real crystal may be a metal, without these band edges.", "The remaining notes are on the crystal's structure and ground state.", "The magnetic order is undecided, since the lowest states are too close to rank with confidence.", "The gap depends on the order: in r²SCAN+rVV10 and on the same k-points, another state, with opposed spins and no net moment, has a gap that is 0.13 eV wider."]}, "run_times": {"this_property": ["r²SCAN+rVV10 single point with band energies, 6 runs (16 atoms, 120 k-points, spin-polarised): from 18 s (bands at 1 k-point) to 94 s (bands at 320 k-points) on 16 vCPUs (Intel Xeon), summing to 5.6 min.", "BoltzTraP2, band interpolation and Boltzmann transport (16 atoms, 8 bands, 483 irreducible k-points): 4 s on 4 vCPUs (AMD EPYC).", "Together these used 90 vCPU-minutes."]}}